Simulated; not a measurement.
{"formula": "ScHf2Fe4Si4", "space_group": "C2/m", "property": "magnetic ground state among collinear orders", "method": {"name": "r²SCAN", "program": "dft", "known_error": "On metals of V to Ni other than oxides and halides in our tests, it told rightly whether a magnet has a net moment or is an antiferromagnet in 82 of 96, made strong magnets' net moments 14% too large on average, and gave moments to 13 of 22 that have no magnetic order. Its competing phases and elements may have used any of our builds. Put on one zero, their energies agreed within 0.13 meV per atom in nine of ten, but about one magnetic run in fifty ended in another state."}, "notes": ["The moments are spins alone, and a site's is that within a sphere whose radius is about 0.4 of its atom's shortest bond.", "A label such as Fe2 counts that element's sites, in the structure's order.", "The values with spin–orbit coupling rest on a further run, with no atom moved and the spins started along c. All the others leave it out.", "r²SCAN puts the magnetic metals Cr, Fe and Co too low in energy beside many of their compounds, so one that has been made can seem unstable, most of all where that element is among its competing phases.", "Plain r²SCAN's moments in the antiferromagnetic metals that we tested were about right where the measured ones are large, but 1 to 2 μB too high where those are about 2 μB or less. Plain r²SCAN also gives moments, small or large, to many metals that have no magnetic order."], "caution": "Some of these results are doubtful; see the notes after them.", "structure": {"cell": {"a": 14.115, "b": 3.892, "c": 6.541, "beta": 116.67}, "sites": [["Sc", "2a", 0, 0, 0], ["Hf", "4i", 0.1239, 0, 0.5993], ["Fe", "4i", 0.3131, 0, 0.0043], ["Fe", "4i", 0.3282, 0, 0.6403], ["Si", "4i", 0.2208, 0, 0.2407], ["Si", "4i", 0.495, 0, 0.3056]], "relaxed_in": "r²SCAN", "starting_structure": "a calculated one from the Open Quantum Materials Database"}, "values": {"magnetic_order": "antiferromagnetic", "kind_of_order_is_decided_in_this_method": true, "net_moment_μB_per_formula_unit": 0.0, "site_moments_μB": {"Fe2": [1.72, -1.72], "Fe1": [2.46, -2.46]}, "with_spin_orbit": {"sizes_of_spin_moments_μB": {"Fe": {"from": 1.71, "to": 2.46}}}, "without_it_on_the_same_k_points": {"sizes_of_spin_moments_μB": {"Fe": {"from": 1.72, "to": 2.46}}}, "list_of_orders": [{"order": "spins opposed in none of the Fe–Fe pairs at 2.48 Å, half at 2.75 Å, all at 3.89 Å, all at 4.06 Å and all at 4.53 Å", "energy_meV_per_magnetic_atom": -49}, {"order": "spins opposed in none of the Fe–Fe pairs at 2.48 Å, half at 2.75 Å, all at 3.89 Å, all at 4.06 Å and none at 4.53 Å", "energy_meV_per_magnetic_atom": -41}, {"order": "spins opposed in none of the Fe–Fe pairs at 2.48 Å, none at 2.75 Å, none at 3.89 Å, none at 4.06 Å and all at 4.53 Å", "energy_meV_per_magnetic_atom": -4.4}, {"order": "the ground state's order (spins opposed in none of the Fe–Fe pairs at 2.48 Å, half at 2.75 Å, none at 3.89 Å, all at 4.06 Å and all at 4.53 Å)", "energy_meV_per_magnetic_atom": -3.8}, {"order": "parallel spins", "energy_meV_per_magnetic_atom": 0}, {"order": "spins opposed in all of the Fe–Fe pairs at 2.48 Å, none at 2.75 Å, none at 3.89 Å, all at 4.06 Å and all at 4.53 Å", "energy_meV_per_magnetic_atom": 106}]}, "ground_state": {"method": "r²SCAN", "program": "dft", "energy_above_hull_meV_per_atom": 30}, "notes_on_the_results": {"notes": ["By their coarse meshes of k-points, the list's energies can be several meV off.", "The crystal's relaxation began in space group Immm with 11 atoms in the primitive cell, and didn't keep that symmetry.", "Spins are parallel out to 2.62 Å, and opposed in all of the Fe2–Fe2 pairs at 2.90 Å and in none of the Fe1–Fe1 pairs at 3.89 Å.", "This is the lowest state found from 33 collinear starts. The list's distances and energies, per Fe, are from rougher runs with fewer k-points, on one structure from earlier in the search, far from the final one. With the two compared states relaxed and with the full k-points, this state lies 65 meV per Fe below parallel spins. The order that is lowest in the list ends 11.2 meV per Fe above this one. The list leaves out further states, from +3.1 up.", "This order ends lower than in the list, after a relaxation that shifts atoms by up to 0.16 Å."]}}